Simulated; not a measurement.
{"formula": "CoTi2Te4", "space_group": "C2/m", "property": "Bader charges", "method": {"name": "r²SCAN, with Bader's analysis of the density", "program": "our DFT code", "known_error": "In our tests on over 100 crystals, our DFT code's and VASP's mean charges of an element differed by 0.01 e in the median, and by about 0.3 e at most, in perchlorates, where our DFT code's match a calculation with all the electrons."}, "notes": ["A Bader charge is not an oxidation state: in a salt it's usually smaller, and in an alloy it also counts how the atoms share the space.", "Our own script averages the atoms' charges, and gives any maximum of the density on a bond between two like atoms of a non-metal or metalloid to those atoms.", "Electrons between the atoms, as in an electride, count as an atom's unless the density has a maximum there.", "The values leave out spin–orbit coupling.", "The remaining notes are on the crystal's structure and ground state.", "r²SCAN can give a metal moments that are too large, or that the real one lacks, and can choose the wrong order.", "r²SCAN puts the magnetic metals Cr, Fe and Co too low in energy beside many of their compounds, so this crystal's energy above the hull may be too high."], "structure": {"cell": {"a": 14.155, "b": 3.908, "c": 6.868, "beta": 118.91}, "sites": [["Co", "2a", 0, 0, 0], ["Ti", "4i", 0.2471, 0, 0.2811], ["Te", "4i", 0.1102, 0, 0.4504], ["Te", "4i", 0.3733, 0, 0.0379]], "relaxed_in": "r²SCAN", "starting_structure": "a calculated one from the Alexandria database"}, "values": {"mean_charges_e": {"Co": 0.36, "Ti": 1.43, "Te": -0.8}, "mean_basin_volumes_Å3": {"Co": 13.2, "Ti": 11.4, "Te": 32.6}}, "ground_state": {"method": "r²SCAN", "program": "our DFT code", "energy_above_hull_meV_per_atom": 71, "magnetic_order": "ferromagnetic"}, "run_times": {"this_property": ["Our DFT code, r²SCAN single point with Bader charges (7 atoms, 640 k-points, spin-polarised): 64 s on 16 vCPUs (AMD EPYC)."]}}